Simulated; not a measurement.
{"formula": "TiAsTe", "space_group": "Immm", "property": "vacancy", "of": {"defect": "As vacancy", "charge": 0}, "method": {"name": "r²SCAN supercell, relaxed in a fixed cell", "program": "dft", "known_error": "In 25 pure metals the vacancy's energy was 0.3 eV from the measured one on average and up to 1.1 eV off; no alloy or metallic compound was checked, and of magnetic compounds only two oxides, whose O vacancies were 0.3 and 0.9 eV too high."}, "notes": ["The values leave out spin–orbit coupling."], "values": {"formation_energy_with_its_atom_put_in_its_element_eV": null, "element_as": null, "change_of_net_moment_muB": null}, "structure": {"cell": {"a": 3.597, "b": 5.266, "c": 12.853}, "sites": [["Ti", "4i", 0, 0, 0.3823], ["As", "4g", 0, 0.2469, 0], ["Te", "4j", 0.5, 0, 0.2107]], "relaxed_in": "r²SCAN", "starting_structure": "a measured one from the Crystallography Open Database"}, "ground_state": {"method": "r²SCAN", "program": "dft", "energy_above_hull_meV_per_atom": 14, "magnetic_order": "none"}, "notes_on_the_results": {"notes": ["Its energy isn't settled. One As lies 7.9 Å away, about as far as the supercell reaches, yet its bond to one As, which is 5.3 Å from the defect, goes from 2.60 to 3.00 Å. So the distortion may be that of the defect and its copies together, and a lone one's may differ. In a supercell of 54 atoms that repeats every 10.8 Å, the calculation gave 0.71 eV for the vacancy, against black As (space group Cmce, not its usual form). A lone vacancy's energy in this crystal may be very different, so nothing here counts as a value. A learned potential (PET-OMat) gave DFT its first guess."]}, "run_times": {"this_property": ["The learned potential PET-OMat, relaxations of a supercell with a vacancy (53 atoms, 1 defect position): 30 s on 16 vCPUs (AMD EPYC).", "r²SCAN relaxation in a fixed cell, 3 runs (16 k-points): from 26 s (54 atoms, 5 steps) to 84 s (53 atoms, 9 steps) on 16 vCPUs, summing to 2.9 min.", "r²SCAN single point, 7 runs: from 43 s (53 atoms, 16 k-points) to 3.2 min (53 atoms, 144 k-points) on 16 vCPUs, summing to 9.0 min.", "r²SCAN single point (6 atoms, 144 k-points): 9 s on 4 vCPUs (Intel Xeon).", "Together these used 3.3 vCPU-hours.", "Its runs, timed or not, include those on the perfect crystal, but not any shared ones behind its element's energy."]}}